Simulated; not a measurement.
{"formula": "MnSb2O6Te", "space_group": "C2/c", "property": "phonon spectrum", "method": {"name": "harmonic phonons by finite displacements in r²SCAN+U", "program": "Our DFT code for the forces and phonopy 4.13 for the interpolation, with our own scripts for the force constants and sums", "known_error": "In our tests of r²SCAN, 11 of 136 crystals with a measured structure had an imaginary mode, and in 7 crystals whose lowest mode was at 20i to 73i cm⁻¹, VASP's lay within 9 cm⁻¹ of it."}, "notes": ["The force constants are from frozen waves at 6 distinct wavevectors, on a superlattice that is at least 10 Å across.", "The LO–TO splitting is from Born charges and ε∞ found by perturbation theory in our DFT code with PBEsol+U, on the crystal as relaxed in PBEsol+U, with a U of 3.9 eV on Mn, so the longitudinal modes and the highest frequency are less sure than the rest.", "The optical frequencies at Γ are without the shift of the longitudinal modes.", "The zone's boundary is listed only where a wave doubles the cell.", "The dispersion's lines are in the reciprocal axes of the conventional cell, and run from Γ up to the wave that doubles the primitive cell. A point with * is interpolated, which is least sure for the lowest branches, and can make a real mode imaginary. At ζ = 0 the longitudinal modes have their shift for that direction.", "A negative frequency is an imaginary one.", "Wavevectors q are in the reciprocal axes of the conventional cell.", "The values leave out spin–orbit coupling.", "The remaining notes are on the crystal's structure and ground state.", "In our tests on oxides, the gap in r²SCAN with a U missed measured ones by 0.5 eV on average, and was about as often too wide as too narrow.", "r²SCAN+U can choose the wrong magnetic order, or give one to a crystal that really has none."], "caution": "Some of these results are doubtful; see the notes after them.", "values": {"has_imaginary_modes": true, "most_imaginary_frequency_cm-1": -97, "most_imaginary_at": "q = (1, 0, 0)", "highest_frequency_cm-1": 695, "optical_frequencies_at_gamma_cm-1": [-95, -92, -50, -15, 55, 56, 80, 82, 95, 111, 116, 119, 126, 128, 155, 163, 171, 176, 178, 187, 194, 203, 220, 235, 241, 245, 257, 273, 279, 288, 294, 298, 315, 317, 340, 353, 354, 380, 383, 391, 399, 427, 473, 475, 485, 500, 501, 525, 529, 555, 588, 589, 589, 628, 645, 678, 679], "highest_longitudinal_frequency_at_gamma_cm-1": 694, "frequencies_at_zone_boundary_cm-1": {"q = (1, 0, 0)": [-97, -93, 39, 57, 63, 69, 70, 71, 71, 92, 95, 102, 102, 106, 117, 129, 133, 155, 161, 175, 176, 190, 192, 207, 207, 215, 219, 219, 251, 253, 263, 284, 287, 304, 329, 333, 333, 358, 376, 380, 388, 413, 431, 433, 441, 455, 458, 485, 487, 489, 497, 519, 575, 589, 602, 608, 650, 655, 689, 692], "q = (0, 0, 1/2)": [-94, -94, 11, 11, 35, 35, 47, 47, 56, 56, 106, 106, 108, 108, 119, 119, 151, 151, 172, 172, 183, 183, 189, 189, 222, 222, 247, 247, 255, 255, 293, 293, 297, 297, 315, 315, 346, 346, 356, 356, 386, 386, 397, 397, 474, 474, 483, 483, 508, 508, 526, 526, 587, 587, 589, 589, 643, 643, 678, 678], "q = (1/2, 1/2, 1/2)": [-93, -85, 17, 35, 50, 55, 60, 65, 81, 87, 97, 102, 111, 114, 115, 116, 134, 145, 155, 165, 176, 180, 185, 194, 209, 220, 242, 245, 251, 257, 270, 271, 282, 306, 311, 323, 346, 348, 361, 372, 376, 396, 397, 421, 428, 462, 477, 484, 495, 513, 518, 537, 556, 593, 595, 608, 638, 641, 687, 693], "q = (1, 0, 1/2)": [-93, -93, 51, 51, 62, 62, 68, 68, 75, 75, 88, 88, 108, 108, 127, 127, 143, 143, 164, 164, 175, 175, 196, 196, 211, 211, 235, 235, 268, 268, 279, 279, 301, 301, 311, 311, 339, 339, 378, 378, 403, 403, 430, 430, 444, 444, 482, 482, 489, 489, 506, 506, 582, 582, 605, 605, 653, 653, 690, 690], "q = (1/2, 1/2, 0)": [-92, -85, 29, 51, 55, 63, 66, 67, 87, 92, 94, 97, 101, 108, 111, 125, 146, 150, 158, 164, 170, 182, 188, 199, 204, 207, 220, 244, 255, 255, 263, 267, 284, 296, 327, 335, 341, 347, 352, 372, 377, 396, 407, 413, 452, 467, 469, 479, 487, 513, 526, 535, 555, 591, 595, 608, 638, 640, 687, 694]}, "dispersion_cm-1": {"(ζ, 0, 0)": {"ζ = 0": [-94, -92, -15, 0, 0, 0, 55, 55, 80, 82, 95, 111, 116, 119, 122, 127, 128, 155, 164, 173, 176, 178, 187, 194, 212, 220, 235, 244, 245, 259, 273, 279, 294, 298, 315, 317, 319, 340, 353, 354, 383, 391, 399, 414, 459, 473, 475, 485, 500, 503, 525, 529, 566, 588, 589, 589, 645, 678, 679, 681], "ζ = 1/2*": [-93, -92, 19, 31, 45, 60, 62, 64, 73, 77, 92, 103, 105, 115, 121, 125, 146, 156, 168, 171, 173, 185, 188, 193, 201, 212, 232, 234, 245, 264, 265, 290, 295, 296, 310, 337, 341, 341, 361, 366, 387, 388, 418, 420, 453, 466, 467, 479, 489, 497, 520, 522, 579, 580, 597, 603, 645, 664, 685, 689], "ζ = 1": [-97, -93, 39, 57, 63, 69, 70, 71, 71, 92, 95, 102, 102, 106, 117, 129, 133, 155, 161, 175, 176, 190, 192, 207, 207, 215, 219, 219, 251, 253, 263, 284, 287, 304, 329, 333, 333, 358, 376, 380, 388, 413, 431, 433, 441, 455, 458, 485, 487, 489, 497, 519, 575, 589, 602, 608, 650, 655, 689, 692]}, "(0, ζ, 0)": {"ζ = 0": [-95, -85, -50, -15, 0, 0, 0, 55, 68, 80, 89, 95, 111, 116, 126, 128, 145, 155, 163, 171, 176, 179, 188, 194, 203, 220, 235, 241, 247, 257, 279, 282, 288, 294, 315, 317, 340, 353, 354, 378, 380, 383, 399, 399, 427, 473, 475, 500, 501, 505, 525, 541, 555, 588, 589, 596, 628, 645, 679, 694], "ζ = 1/2*": [-97, -87, 27, 36, 51, 70, 72, 75, 75, 81, 98, 103, 112, 115, 116, 133, 140, 143, 149, 159, 168, 183, 190, 200, 206, 210, 226, 240, 247, 257, 263, 275, 286, 305, 325, 344, 347, 351, 357, 376, 383, 393, 399, 412, 418, 459, 470, 485, 488, 521, 525, 535, 565, 580, 600, 604, 634, 640, 686, 695], "ζ = 1": [-97, -93, 39, 57, 63, 69, 70, 71, 71, 92, 95, 102, 102, 106, 117, 129, 133, 155, 161, 175, 176, 190, 192, 207, 207, 215, 219, 219, 251, 253, 263, 284, 287, 304, 329, 333, 333, 358, 376, 380, 388, 413, 431, 433, 441, 455, 458, 485, 487, 489, 497, 519, 575, 589, 602, 608, 650, 655, 689, 692]}, "(0, 0, ζ)": {"ζ = 0": [-92, -90, -15, 0, 0, 0, 40, 55, 80, 82, 93, 95, 111, 116, 119, 126, 128, 155, 164, 176, 178, 187, 190, 194, 220, 235, 235, 245, 257, 273, 279, 287, 294, 298, 315, 317, 340, 353, 354, 370, 383, 388, 391, 399, 473, 475, 475, 485, 500, 511, 525, 529, 584, 588, 589, 589, 637, 645, 678, 679], "ζ = 1/4*": [-93, -92, -13, 14, 14, 30, 39, 57, 61, 72, 99, 101, 111, 116, 117, 120, 137, 158, 169, 174, 176, 185, 187, 195, 221, 225, 244, 246, 257, 262, 288, 288, 296, 297, 314, 319, 340, 350, 353, 367, 382, 390, 393, 399, 473, 474, 479, 485, 503, 510, 525, 528, 585, 588, 589, 590, 639, 645, 678, 679], "ζ = 5/12*": [-94, -93, 3, 14, 27, 42, 43, 50, 52, 62, 103, 106, 109, 110, 119, 120, 147, 155, 172, 172, 181, 184, 187, 192, 222, 222, 246, 248, 256, 256, 292, 292, 297, 297, 314, 317, 344, 347, 354, 360, 385, 388, 396, 398, 474, 474, 482, 484, 507, 509, 526, 527, 587, 588, 589, 589, 642, 644, 678, 679], "ζ = 1/2": [-94, -94, 11, 11, 35, 35, 47, 47, 56, 56, 106, 106, 108, 108, 119, 119, 151, 151, 172, 172, 183, 183, 189, 189, 222, 222, 247, 247, 255, 255, 293, 293, 297, 297, 315, 315, 346, 346, 356, 356, 386, 386, 397, 397, 474, 474, 483, 483, 508, 508, 526, 526, 587, 587, 589, 589, 643, 643, 678, 678]}}, "density_of_states": {"bin_width_cm-1": 40, "percent_of_modes": [2, 9, 10, 7, 8, 6, 8, 6, 6, 6, 4, 4, 5, 3, 4, 3, 2, 3], "percent_imaginary": 3.6}, "mean_frequency_cm-1": null, "zero_point_energy_meV_per_atom": null, "vibrational_entropy_J_per_K_mol_atoms": null, "isochoric_heat_capacity_J_per_K_mol_atoms": null}, "structure": {"cell": {"a": 9.243, "b": 5.922, "c": 11.147, "beta": 101.34}, "sites": [["Mn", "4c", 0.25, 0.25, 0], ["Sb", "8f", 0.12, 0.2226, 0.5814], ["O", "8f", 0.0576, 0.1506, 0.0741], ["O", "8f", 0.1555, 0.0098, 0.8052], ["O", "8f", 0.1937, 0.4263, 0.4448], ["Te", "4e", 0, 0.1949, 0.25]], "relaxed_in": "r²SCAN+U (U = 1.7 eV on Mn)", "starting_structure": "a calculated one from the Open Quantum Materials Database"}, "ground_state": {"method": "r²SCAN+U", "program": "our DFT code", "energy_above_hull_meV_per_atom": 194, "magnetic_order": "antiferromagnetic"}, "notes_on_the_results": {"notes": ["There are imaginary modes at 6 of the 6 wavevectors that were calculated. The lowest calculated mode is 97i cm⁻¹ at the zone-boundary point q = (1, 0, 0). It has 72% of its kinetic energy on Mn and 12% on Sb. Mn moves furthest. So the crystal would distort at 0 K, unless zero-point motion prevents it. Heat can make such a structure stable, which harmonic phonons can't show.", "The sums over the modes don't count as values, since they need every mode to be real. With every imaginary mode, which is 3.6% of all, taken as a real one of the same size, the sums over the zone give a mean frequency of 297 cm⁻¹, a zero-point energy of 55.2 meV per atom, and at 298 K an entropy of 25.4 and a heat capacity of 20.4 J/(K·mol of atoms). The lowest gap in the spectrum runs from 541 to 555 cm⁻¹.", "The forces are those of its calculated antiferromagnetic order at 0 K.", "The remaining notes are on the crystal's structure and ground state.", "The crystal's relaxation moved far from the starting structure."]}, "run_times": {"this_property": ["Our DFT code, r²SCAN+U single point, 145 runs (spin-polarised): from 27 s (40 atoms, 60 k-points) to 5.2 min (80 atoms, 30 k-points) on 16 vCPUs, summing to 3.8 h.", "Our DFT code, PBEsol+U single point, 2 runs (40 atoms, spin-polarised): 11 s (18 k-points) and 13 s (72 k-points) on 16 vCPUs.", "Our DFT code, PBEsol+U relaxation (40 atoms, 18 k-points, spin-polarised, 9 steps): 22 s on 16 vCPUs (Intel Xeon).", "Our DFT code, PBEsol+U single point with band energies, 3 runs (40 atoms, 72 k-points, spin-polarised): from 23 s (bands at 8 k-points) to 45 s (bands at 36 k-points) on 16 vCPUs, summing to 1.7 min.", "Our DFT code, PBEsol+U DFPT permittivity and Born charges with their ground state (40 atoms, 32 k-points, further k-points of its own for the field's response, spin-polarised): 83 s on 16 vCPUs (AMD EPYC).", "phonopy, phonon spectrum and thermal properties from given force constants (20 atoms): 6 s on 4 vCPUs (AMD EPYC).", "phonopy, phonon density of states from given force constants (20 atoms): 3 s on 4 vCPUs (AMD EPYC).", "phonopy, phonon dispersion from given force constants (20 atoms): 1 s on 4 vCPUs (AMD EPYC).", "Together these used 62 vCPU-hours."]}}